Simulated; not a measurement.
{"material": "amorphous SiO₂/largely crystalline HfO₂ with an oxide layer of 75% Sn and 25% Nb", "family": "dipole layers between amorphous silica and largely crystalline hafnia", "design": {"dopant": "Sn", "codopant": "Nb", "share": 25}, "added_cations_1e14_per_cm2": {"Nb": 1.81, "Sn": 5.44}, "method": "Learned potentials made this structure. NEP89 quenched the two films, and PET-MAD relaxed them, and then, with every mass set to 25 u, melted the middle of the stack at 5000 K, held it at 3200 K for 4.5 ps, cooled it to 1400 K in 9 ps and then to 100 K, and relaxed it. r²SCAN at 500 eV (PAW, Γ point, dipole correction) then relaxed it for up to 12 steps, towards 0.12 eV/Å. Atoms tagged 0 stayed where the potentials put them, and those tagged 2 moved as one body. The undoped stacks' and crystalline oxides' values were calculated beforehand in the DFT code, with the same PAW files. A threshold shift is the vacuum step of a blank, which is the same stack with a layer of HfO₂, less this stack's.", "check_against_measurements": "This method missed its check: for six elements, differences between mean shifts were 0.32 V off, where 0.25 was allowed and predicting no change gives 0.44. That supports a large change's direction, and not its size. The other quantities are unchecked. No measured shift was compared for Nb. No measured shift was compared for Sn.", "limits": "There is no silicon channel, gate metal or fixed charge, and the layer was put at the interface by hand. The potentials have no explicit long-range electrostatics. PET-MAD's energies favour large dipoles more than r²SCAN's do, so it probably exaggerates differences between layers. The slab's free faces can set its gap. The melt's height is fixed by an assumed volume for each oxide, which the added thickness mostly repeats.", "note": "This is one small glass. Its step scatters from glass to glass by 0.6 to 1.2 V, depending on the layer, so only the mean of many is a prediction. A state's shares are as the DFT code divides it among the atoms, and another division would give other shares.", "zero_of_the_shifts": "The blank only adds HfO₂ to HfO₂, which should shift nothing, yet its vacuum step lies 0.26 ± 0.05 V from that of the stack with no layer, for an unknown cause. So the zero of these shifts is unsure by about that much, and those from the blank were mostly more negative than the measured ones. This layer's mean shift is negative from the blank and positive from the stack with no layer, so the calculation doesn't show which way it moves a threshold.", "threshold_shift_of_all_cells_V": {"mean": -0.129, "standard_error": 0.076, "cells": 112, "mean_from_the_stack_with_no_layer": 0.129}, "r2SCAN": {"vacuum_step_hafnia_less_silica_eV": -2.208, "slab_gap_eV": 0.613, "highest_filled_state_shares": {"O": 0.93, "Si": 0.06, "Hf": 0.0, "Nb": 0.0, "Sn": 0.0}, "lowest_empty_state_shares": {"O": 0.58, "Si": 0.02, "Hf": 0.04, "Nb": 0.06, "Sn": 0.31}, "threshold_shift_V": 1.46, "largest_force_left_eV_per_angstrom": 0.444, "dopants": {"Nb": {"effective_coordination_number": 4.83, "oxygen_bond_angstrom": 1.935, "share_of_its_oxygens_on_Si": 0.22, "share_of_its_oxygens_on_Hf": 0.56}, "Sn": {"effective_coordination_number": 5.12, "oxygen_bond_angstrom": 2.036, "share_of_its_oxygens_on_Si": 0.21, "share_of_its_oxygens_on_Hf": 0.67}}, "Si_O_Si_bridges": 44, "oxygens_on_one_Si": 8, "O_O_bonds": 0}, "structure_from_the_learned_potentials": {"cell_angstrom": [10.5, 10.5, 29.0], "elements": "O Si Si O Si Si O O O O O O O O Si Si O Si O O Si O Si O O O O O O O O O Si Si Si Si O Si O O O O O O O O O Si Si Si O O Si O Si Si Si O O Si O Si O O O O O O O O Si O O O O Hf O Hf Hf O O Hf O O Hf O O O O O O O O O Hf O O O O Hf Hf O Hf Hf Hf O O Hf O Hf O O Hf Hf Hf O Hf O Hf Hf O Hf O O O O O O O O O O O O Hf O O Hf O O Hf Hf O O O O O O O Nb O O Sn Nb O Sn Sn O Sn O O O O O O O Sn Sn O", "tags": "0011110101001001111010101000011110000011100111111000010001011110000010012121122121112112222211121212122112222122222112121111111221211112222112121111111111111111111111111", "positions_angstrom": [[3.792, 8.636, 7.514], [7.759, 6.128, 5.781], [9.756, 1.227, 9.342], [5.143, 9.932, 11.97], [10.495, 8.746, 8.826], [1.683, 7.709, 11.319], [2.529, 9.743, 5.585], [4.103, 5.023, 9.68], [0.84, 8.974, 7.388], [9.59, 7.392, 8.79], [9.82, 1.981, 7.917], [0.315, 0.647, 5.897], [0.943, 8.537, 10.121], [5.934, 2.507, 5.491], [5.158, 8.145, 8.256], [5.819, 0.865, 11.649], [7.883, 3.977, 11.94], [3.207, 1.058, 8.929], [4.714, 2.032, 11.828], [5.305, 6.587, 7.873], [0.649, 1.136, 11.998], [7.894, 6.068, 7.392], [3.488, 5.404, 11.164], [7.062, 10.428, 5.445], [6.542, 3.198, 9.558], [6.581, 5.103, 5.333], [7.075, 1.338, 7.643], [5.059, 8.904, 5.208], [7.426, 7.683, 5.372], [5.049, 8.342, 9.843], [3.02, 8.53, 11.708], [6.282, 0.713, 10.099], [7.948, 3.594, 10.324], [0.003, 4.905, 5.92], [1.467, 10.311, 6.67], [2.9, 5.617, 5.714], [6.392, 8.9, 7.513], [5.436, 4.038, 5.798], [2.923, 4.0, 11.821], [2.103, 6.245, 10.805], [8.733, 2.154, 10.216], [0.161, 3.307, 5.767], [8.515, 2.015, 5.594], [4.524, 6.116, 12.109], [0.821, 7.595, 12.69], [0.508, 1.269, 10.398], [2.898, 2.32, 9.882], [7.964, 4.623, 13.438], [6.094, 1.746, 8.863], [7.073, 1.446, 6.024], [10.377, 5.223, 7.519], [4.625, 1.343, 8.222], [3.629, 8.592, 5.878], [8.7, 4.849, 9.578], [6.535, 8.962, 5.874], [9.963, 1.967, 6.297], [4.356, 5.309, 8.138], [2.186, 1.482, 12.336], [9.2, 5.596, 5.199], [3.198, 2.477, 11.472], [3.37, 10.304, 9.925], [4.167, 9.247, 10.867], [9.582, 10.116, 9.062], [1.372, 5.433, 5.246], [4.016, 4.548, 5.127], [2.956, 5.472, 7.34], [5.168, 4.098, 7.414], [2.117, 0.875, 7.744], [10.232, 2.153, 12.967], [3.246, 7.139, 5.306], [9.157, 5.873, 8.372], [2.68, 9.385, 14.782], [4.253, 7.414, 23.873], [0.907, 6.318, 19.896], [0.756, 10.228, 23.828], [5.98, 0.042, 19.745], [4.175, 9.097, 20.212], [0.755, 3.608, 22.338], [4.256, 8.86, 22.351], [0.877, 1.72, 16.223], [6.008, 5.023, 21.856], [2.538, 5.249, 19.68], [2.972, 6.319, 17.877], [6.323, 4.017, 17.942], [4.255, 3.607, 22.34], [9.266, 9.321, 18.255], [10.395, 10.258, 12.524], [6.007, 10.273, 21.866], [0.754, 4.973, 23.813], [7.753, 10.227, 23.827], [7.757, 4.974, 23.813], [2.506, 5.022, 21.857], [7.577, 3.887, 20.269], [2.797, 9.378, 17.959], [2.461, 10.312, 19.763], [7.753, 2.17, 23.869], [5.796, 6.856, 15.155], [7.753, 7.414, 23.872], [1.352, 6.566, 15.649], [6.004, 6.269, 23.443], [7.7, 7.917, 18.453], [4.253, 2.168, 23.871], [0.755, 8.861, 22.353], [0.526, 2.813, 18.173], [9.869, 5.956, 16.249], [2.506, 2.493, 22.056], [9.505, 7.747, 22.061], [7.755, 8.86, 22.352], [9.504, 10.273, 21.871], [6.02, 5.27, 19.703], [6.004, 7.746, 22.06], [2.504, 10.274, 21.869], [9.504, 6.268, 23.443], [9.503, 1.026, 23.452], [2.505, 6.269, 23.443], [0.739, 9.296, 20.29], [9.65, 5.443, 19.768], [0.755, 2.17, 23.868], [9.582, 0.004, 19.798], [6.004, 1.022, 23.45], [0.942, 1.092, 19.196], [2.469, 4.949, 16.273], [7.751, 9.097, 20.199], [3.548, 1.432, 16.869], [0.734, 3.786, 20.076], [4.278, 6.45, 20.05], [4.089, 1.14, 19.625], [9.504, 2.494, 22.057], [4.259, 10.226, 23.825], [4.414, 4.373, 16.331], [4.256, 4.973, 23.813], [9.516, 6.688, 18.034], [9.304, 3.935, 18.355], [7.82, 1.112, 20.08], [4.256, 7.806, 18.539], [9.506, 5.022, 21.856], [6.003, 2.494, 22.057], [7.754, 3.609, 22.338], [2.506, 7.748, 22.061], [4.373, 3.866, 19.962], [4.415, 2.596, 18.181], [2.505, 1.024, 23.451], [7.758, 9.13, 13.581], [0.755, 7.414, 23.872], [5.908, 6.602, 17.988], [7.759, 8.734, 16.331], [0.406, 9.583, 15.956], [7.078, 1.255, 12.568], [0.47, 4.259, 16.539], [6.087, 5.224, 15.993], [7.763, 6.416, 19.858], [8.715, 1.085, 15.108], [9.128, 10.3, 16.53], [7.627, 7.64, 14.628], [6.735, 4.212, 14.504], [7.736, 2.637, 18.698], [1.068, 8.22, 14.511], [9.6, 7.486, 14.907], [2.248, 0.071, 16.303], [2.149, 3.902, 14.608], [2.443, 3.734, 18.084], [7.885, 5.943, 16.167], [6.155, 1.471, 18.199], [9.236, 1.403, 17.918], [7.826, 6.243, 13.334], [5.934, 9.096, 18.358], [0.404, 3.042, 14.674], [8.654, 0.419, 13.266], [9.36, 4.377, 14.36]]}, "structure_after_r2SCAN": {"cell_angstrom": [10.5, 10.5, 29.0], "elements": "O Si Si O Si Si O O O O O O O O Si Si O Si O O Si O Si O O O O O O O O O Si Si Si Si O Si O O O O O O O O O Si Si Si O O Si O Si Si Si O O Si O Si O O O O O O O O Si O O O O Hf O Hf Hf O O Hf O O Hf O O O O O O O O O Hf O O O O Hf Hf O Hf Hf Hf O O Hf O Hf O O Hf Hf Hf O Hf O Hf Hf O Hf O O O O O O O O O O O O Hf O O Hf O O Hf Hf O O O O O O O Nb O O Sn Nb O Sn Sn O Sn O O O O O O O Sn Sn O", "tags": "0011110101001001111010101000011110000011100111111000010001011110000010012121122121112112222211121212122112222122222112121111111221211112222112121111111111111111111111111", "positions_angstrom": [[3.792, 8.636, 7.514], [7.759, 6.128, 5.781], [9.728, 1.172, 9.285], [5.049, 10.002, 11.984], [10.46, 8.744, 8.775], [1.684, 7.693, 11.141], [2.529, 9.743, 5.585], [4.205, 5.006, 9.686], [0.84, 8.974, 7.388], [9.58, 7.38, 8.814], [9.82, 1.981, 7.917], [0.315, 0.647, 5.897], [0.966, 8.608, 10.014], [5.934, 2.507, 5.491], [5.158, 8.145, 8.256], [5.719, 0.925, 11.615], [7.743, 3.958, 11.799], [3.194, 1.094, 8.914], [4.667, 2.134, 11.704], [5.305, 6.587, 7.873], [0.71, 1.152, 11.843], [7.894, 6.068, 7.392], [3.553, 5.471, 11.133], [7.062, 10.428, 5.445], [6.542, 3.174, 9.475], [6.581, 5.103, 5.333], [7.075, 1.338, 7.643], [5.059, 8.904, 5.208], [7.426, 7.683, 5.372], [5.025, 8.393, 9.84], [2.94, 8.566, 11.672], [6.273, 0.707, 10.103], [7.93, 3.553, 10.227], [0.003, 4.905, 5.92], [1.467, 10.311, 6.67], [2.9, 5.617, 5.714], [6.392, 8.9, 7.513], [5.436, 4.038, 5.798], [2.868, 4.091, 11.75], [2.21, 6.3, 10.574], [8.706, 2.068, 10.216], [0.161, 3.307, 5.767], [8.515, 2.015, 5.594], [4.499, 6.16, 12.145], [0.693, 7.458, 12.399], [0.536, 1.17, 10.251], [2.842, 2.394, 9.797], [7.684, 4.773, 13.185], [6.084, 1.718, 8.844], [7.073, 1.446, 6.024], [10.377, 5.223, 7.519], [4.625, 1.343, 8.222], [3.629, 8.592, 5.878], [8.727, 4.796, 9.536], [6.535, 8.962, 5.874], [9.963, 1.967, 6.297], [4.356, 5.309, 8.138], [2.196, 1.552, 12.245], [9.2, 5.596, 5.199], [3.158, 2.591, 11.378], [3.347, 10.371, 9.942], [4.117, 9.276, 10.863], [9.492, 10.077, 9.006], [1.372, 5.433, 5.246], [4.016, 4.548, 5.127], [2.956, 5.472, 7.34], [5.168, 4.098, 7.414], [2.117, 0.875, 7.744], [10.133, 2.239, 12.546], [3.246, 7.139, 5.306], [9.157, 5.873, 8.372], [2.462, 9.4, 14.423], [3.889, 7.426, 23.411], [0.548, 6.343, 19.518], [0.391, 10.24, 23.366], [5.66, -0.02, 19.28], [3.827, 9.108, 19.751], [0.391, 3.62, 21.876], [3.891, 8.872, 21.889], [0.667, 1.749, 16.008], [5.643, 5.035, 21.395], [2.181, 5.275, 19.235], [2.543, 6.376, 17.482], [5.817, 3.947, 17.558], [3.89, 3.619, 21.878], [8.917, 9.34, 17.765], [10.5, 10.305, 12.502], [5.643, 10.285, 21.405], [0.39, 4.986, 23.351], [7.388, 10.239, 23.366], [7.393, 4.986, 23.351], [2.141, 5.034, 21.395], [7.164, 3.895, 19.832], [2.482, 9.44, 17.521], [2.085, 10.323, 19.331], [7.388, 2.182, 23.407], [5.539, 7.254, 14.546], [7.388, 7.426, 23.41], [1.0, 6.611, 15.231], [5.64, 6.282, 22.981], [7.391, 7.919, 17.883], [3.889, 2.18, 23.409], [0.391, 8.873, 21.892], [0.199, 2.854, 17.803], [9.522, 6.034, 15.761], [2.141, 2.505, 21.594], [9.141, 7.759, 21.6], [7.39, 8.873, 21.89], [9.139, 10.286, 21.41], [5.636, 5.265, 19.24], [5.64, 7.759, 21.598], [2.14, 10.286, 21.407], [9.14, 6.28, 22.981], [9.139, 1.038, 22.99], [2.14, 6.281, 22.981], [0.38, 9.284, 19.826], [9.3, 5.493, 19.314], [0.39, 2.182, 23.406], [9.226, -0.004, 19.34], [5.64, 1.034, 22.988], [0.562, 1.117, 18.842], [2.077, 4.978, 15.794], [7.398, 9.084, 19.703], [3.36, 1.491, 16.38], [0.434, 3.833, 19.634], [3.948, 6.477, 19.587], [3.732, 1.135, 19.195], [9.14, 2.507, 21.596], [3.894, 10.238, 23.363], [4.047, 4.786, 15.646], [3.892, 4.985, 23.352], [9.239, 6.704, 17.6], [8.923, 3.91, 18.014], [7.494, 1.118, 19.648], [3.871, 7.813, 18.074], [9.141, 5.034, 21.394], [5.639, 2.506, 21.595], [7.389, 3.621, 21.877], [2.141, 7.76, 21.599], [3.976, 3.882, 19.599], [4.079, 2.577, 17.831], [2.14, 1.036, 22.989], [7.824, 9.315, 12.988], [0.39, 7.426, 23.41], [5.476, 6.575, 17.414], [7.434, 9.104, 15.728], [0.186, 9.689, 15.573], [6.916, 1.396, 12.585], [0.078, 4.336, 16.259], [5.657, 5.672, 15.472], [7.363, 6.433, 19.29], [8.851, 1.386, 14.656], [8.922, 10.44, 16.076], [7.419, 7.9, 14.091], [6.438, 4.462, 14.208], [7.345, 2.645, 18.272], [0.799, 8.334, 14.12], [9.347, 7.667, 14.521], [2.044, 0.146, 15.872], [1.625, 3.803, 14.281], [2.174, 3.742, 17.627], [7.524, 6.383, 15.782], [5.823, 1.406, 17.792], [8.885, 1.454, 17.468], [7.669, 6.381, 12.949], [5.601, 9.044, 17.874], [-0.107, 2.93, 14.466], [8.658, 0.637, 12.79], [9.029, 4.471, 14.163]]}, "run_times": ["melt and quench of 2 cells with the learned potential PET-MAD, 64 runs (169 atoms): 3,264 to 5,570 s each on 4 vCPUs (AMD EPYC, Intel Xeon).", "r²SCAN relaxation, 126 runs (169 atoms): 157 to 1,310 s each on 16 vCPUs (AMD EPYC, Intel Xeon).", "HSE06 single point, 3 runs (169 atoms): 434 to 859 s each on 16 vCPUs (AMD EPYC, Intel Xeon)."]}